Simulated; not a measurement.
{"formula": "MgZnSe2", "space_group": "P-4m2", "property": "pair of antisites", "of": {"defect": "Mg and Zn on each other's sites", "charge": 0}, "method": {"name": "r²SCAN+rVV10 supercell, relaxed in a fixed cell", "program": "dft", "known_error": "It wasn't checked against measurement; in seven tests a larger cell changed it by up to 0.34 eV, and may change it by more where the two atoms aren't neighbours or leave their sites."}, "notes": ["Two nearby atoms of unlike elements, from among Mg and Zn, were exchanged in a supercell of 64 atoms that repeats every 11.6 Å, and all atoms were relaxed in the fixed cell.", "Only the neutral defect was calculated, though in a crystal with a gap a charged one may cost less.", "The remaining notes are on the crystal's structure and ground state.", "The gap in r²SCAN+rVV10 is typically 20 to 30% too narrow, by our tests."], "caution": "The crystal's structure or ground state is in some doubt; see the notes after the results.", "values": {"energy_to_exchange_two_nearby_atoms_eV": -0.06}, "structure": {"cell": {"a": 4.08, "c": 5.817}, "sites": [["Mg", "1a", 0, 0, 0], ["Zn", "1c", 0.5, 0.5, 0.5], ["Se", "2g", 0, 0.5, 0.2629]], "relaxed_in": "r²SCAN+rVV10", "starting_structure": "an ordered model of a disordered alloy, made by putting other elements into a structure from the Materials Project or the Crystallography Open Database and relaxing it with the learned potential PET-OMat"}, "ground_state": {"method": "r²SCAN+rVV10", "program": "dft", "energy_above_hull_meV_per_atom": 30, "magnetic_order": "none"}, "notes_on_the_results": {"notes": ["The pair is Mg–Zn (4.10 Å), whose exchange takes −0.06 eV. Since that is below zero, the crystal is lower with some atoms exchanged than in this order.", "The mean distance to the atoms that were nearest to each site goes from 2.55 to 2.46 Å with Zn on Mg's site (4 Se) and from 2.46 to 2.56 Å with Mg on Zn's site (4 Se).", "The crystal's gap in r²SCAN+rVV10 is 2.43 eV, and the swap leaves no level deep in it, and no free electrons or holes.", "A learned potential (PET-OMat) gave DFT its first guess, and found no other low minimum by pushing the atoms around this pair, leaving aside any in which it goes back.", "The remaining notes are on the crystal's structure and ground state.", "Another structure of this formula, one from Alexandria in space group Pna2_1, lies 6 meV per atom below the crystal."]}, "run_times": {"this_property": ["The learned potential PET-OMat, relaxations of a supercell with an antisite pair (64 atoms, 1 defect position): 29 s on 16 vCPUs (AMD EPYC).", "r²SCAN+rVV10 relaxation in a fixed cell, 2 runs (64 atoms, 4 k-points): 29 s (3 steps) and 41 s (4 steps) on 16 vCPUs (AMD EPYC).", "r²SCAN+rVV10 single point, 3 runs (64 atoms): from 38 s (4 k-points, spin-polarised) to 3.8 min (3×3×3 k-mesh) on 16 vCPUs, summing to 5.1 min.", "r²SCAN+rVV10 single point, 2 runs (4 atoms): 4 s (64 k-points) and 6 s (432 k-points) on 4 vCPUs.", "Together these used 1.8 vCPU-hours.", "Its runs, timed or not, include those on the perfect crystal."]}}